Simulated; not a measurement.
{"formula": "Ni3N", "space_group": "P6_322", "property": "dilute substitutional solute", "of": {"solute": "Cu"}, "method": {"name": "r²SCAN supercell, relaxed in a fixed cell and corrected for its strain", "program": "dft", "known_error": "In pure non-magnetic metals, plain r²SCAN missed 22 measured heats of solution by 0.13 eV on average and up to 0.5, 32 changes of volume by 0.6 Å³ and up to 3.8, with transition metals' the worst, and 18 bindings with a vacancy by 0.07 eV and up to 0.2, and all three heats at saturation were 0.3 to 0.7 eV too high; no compound was checked."}, "notes": ["One atom of Cu took the place of one of Ni or N in a supercell of 96 atoms that repeats every 10.1 Å, and the atoms were relaxed in the fixed cell. Each of two unlike sites was calculated."], "caution": "Some of these results are doubtful; see the notes after them.", "structure": {"cell": {"a": 4.574, "c": 4.238}, "sites": [["Ni", "6g", 0.329, 0, 0], ["N", "2c", "1/3", "2/3", 0.25]], "relaxed_in": "r²SCAN", "starting_structure": "a calculated one from the Materials Project"}, "values": {"replaces": "Ni", "heat_of_solution_from_its_element_eV": 0.39, "chemical_potential_of_the_replaced_atom_for_that_heat_from_its_element_eV": 0.0, "heat_of_solution_at_saturation_eV": 0.49, "change_of_volume_Å3_per_solute_atom": 1.5}, "ground_state": {"method": "r²SCAN", "program": "dft", "energy_above_hull_meV_per_atom": 31, "magnetic_order": "none"}, "notes_on_the_results": {"notes": ["Its heat of solution on Ni is 0.39 eV, counted from fcc Cu (space group Fm-3m). By these energies the host lies above a mixture of other phases, and so can't grow in equilibrium. The conditions that those would set stand in for its growth, with a chemical potential, counted from the element at 0 K, of 0.00 eV for Ni. Those conditions are richer in its gas than 1 bar at 1000 K, so that limit isn't kept here. The heat would be 3.21 eV on N. At saturation the heat on Ni is 0.49 eV, with chemical potentials, counted from the elements at 0 K, of −0.10 eV for Cu and 0.00 eV for Ni, in equilibrium with elemental Ni and solid Ni₃CuN from the Materials Project. The higher the heat at saturation, the less dissolves. The host lies 27 meV per atom above its competing phases of other formulas, and is taken as level with them for the chemical potentials, which is a convention: setting them by the host and some of those phases could move a heat by many times that much.", "With the Cu on Ni, relaxing moves the nearest atoms: 2 N by 0.08 Å outwards. The Cu ends 0.13 Å off the site, and as nearest neighbours has 2 N at 2.01 Å. By the cell's stress and the host's bulk modulus, each atom of Cu would swell the crystal by 1.5 Å³, or 16% of a mean atom's volume. The Cu has next to no moment.", "On N the Cu would change the volume by +10.1 Å³, ends 0.61 Å off the site, and has 6 Ni at 2.15 to 2.33 Å.", "No site between the atoms was calculated. Each cell was relaxed again after the Cu had been pushed 0.3 Å off its place, so that no symmetry could hold it. That lowered the cell's energy by 0.08 eV for the lone Cu on N, and the results above are for that form. A lower form may still have been missed. Zero-point motion and the entropy of vibrations are left out."]}, "run_times": {"this_property": ["Choice of a supercell: 2 s on 16 vCPUs (Intel Xeon).", "r²SCAN single point (8 atoms, 2,112 k-points): 45 s on 16 vCPUs (AMD EPYC).", "r²SCAN single point, 8 runs: from 31 s (8 atoms, 2,112 k-points) to 14 min (96 atoms, 176 k-points) on 16 vCPUs (AMD EPYC), summing to 46 min.", "r²SCAN relaxation in a fixed cell, 7 runs (96 atoms, 3×3×3 k-mesh): from 2.0 min (6 steps) to 6.3 min (8 steps) on 16 vCPUs (AMD EPYC), summing to 28 min.", "Together these used 20 vCPU-hours.", "Its runs, timed or not, include those on the perfect crystal, but not any shared ones behind its elements' energies and its competing phases."]}}